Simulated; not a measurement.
{"formula": "Y2Rh9B6", "space_group": "P6/mmm", "property": "plasma frequency and Fermi velocity", "method": {"name": "r²SCAN", "program": "The DFT code and BoltzTraP2 26.3.1", "known_error": "In our tests on 28 metals, its plasma frequencies missed the measured ones by 13% in the median and were mostly too high, most of all in the magnets Fe and FeSn, at 1.7 and 2.6 times the measured."}, "notes": ["BoltzTraP2 interpolated the bands from 1296 irreducible k-points. The sums over the Fermi surface are at 300 K, without spin–orbit coupling. The plasma frequency is Drude's, unscreened. All electrons are taken to have one mean free path λ, which isn't calculated. Correlations that make electrons heavier are left out."], "values": {"plasma_frequency_eV": 3.63, "rms_fermi_velocity_1e5_m_per_s": 6.24, "resistivity_times_mean_free_path_1e-16_ohm_m2": 24.5, "lowest_plasma_frequency_eV": 3.43, "highest_plasma_frequency_eV": 4.0, "resistivity_times_mean_free_path_along_best_axis_1e-16_ohm_m2": 22.1, "resistivity_times_mean_free_path_along_worst_axis_1e-16_ohm_m2": 26.0}, "structure": {"cell": {"a": 5.568, "c": 8.519}, "sites": [["Y", "2e", 0, 0, 0.2062], ["Rh", "3f", 0.5, 0, 0], ["Rh", "6i", 0.5, 0, 0.3359], ["B", "2d", "1/3", "2/3", 0.5], ["B", "4h", "1/3", "2/3", 0.1675]], "relaxed_in": "r²SCAN", "starting_structure": "a calculated one from the Materials Project"}, "ground_state": {"method": "r²SCAN", "program": "dft", "energy_above_hull_meV_per_atom": 0, "magnetic_order": "none"}, "notes_on_the_results": {"notes": ["The plasma frequency is 3.43 eV in the ab plane and 4.00 along c, with a root mean square of 3.63. On their own k-mesh, these sums have 0.17 states per eV and atom at the Fermi level.", "The resistivity times λ is 26.0 × 10⁻¹⁶ Ω m² in the ab plane and 22.1 along c, with a harmonic mean of 24.5."]}, "run_times": {"this_property": ["r²SCAN single point with band energies, 10 runs (17 atoms, 245 k-points): from 9 s (bands at 48 k-points) to 29 s (bands at 320 k-points) on 16 vCPUs (AMD EPYC), summing to 3.6 min.", "BoltzTraP2, band interpolation and Boltzmann transport, 5 runs (17 atoms, 9 bands): from 8 s (48 irreducible k-points) to 30 s (1,296 irreducible k-points) on 4 vCPUs (AMD EPYC), summing to 69 s.", "Together these used 62 vCPU-minutes."]}}